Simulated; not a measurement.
{"formula": "Ca3GaAs3", "space_group": "Cmce", "property": "band gap", "method": {"name": "HSE06, without phonons or spin–orbit coupling, but for the values that name the coupling", "program": "dft", "known_error": "In our tests on 150 semiconductors to which it gave 1 to 4 eV, HSE06 missed the measured gap by 0.3 eV on average, and was up to about 1 eV too narrow in ionic ones."}, "notes": ["In our tests on 16 gaps under 4 eV, HSE06 with the coupling was 0.2 eV narrower than measured on average, and it can be 1 eV narrower in an ionic crystal."], "caution": "The crystal's structure or ground state is in some doubt; see the notes after the results.", "values": {"band_gap_eV": 1.03, "gap_type": "direct", "valence_top_at": "Γ", "conduction_bottom_at": "Γ", "least_direct_gap_eV": 1.03, "band_gap_with_spin_orbit_eV": 0.96}, "structure": {"cell": {"a": 18.429, "b": 6.248, "c": 12.086}, "sites": [["Ca", "8f", 0, 0.1844, 0.146], ["Ca", "16g", 0.1776, 0.1944, 0.8699], ["Ga", "8d", 0.4116, 0, 0], ["As", "8f", 0, 0.2153, 0.3899], ["As", "16g", 0.1616, 0.2212, 0.6245]], "relaxed_in": "r²SCAN+rVV10", "starting_structure": "a calculated one from the Alexandria database"}, "ground_state": {"method": "r²SCAN+rVV10", "program": "dft", "energy_above_hull_meV_per_atom": 19, "band_gap_eV": 0.7, "magnetic_order": "none"}, "notes_on_the_results": {"notes": ["The gap with spin–orbit coupling is HSE06's, less the 0.07 eV that the coupling takes from the gap in r²SCAN on this structure.", "The remaining notes are on the crystal's structure and ground state.", "The crystal lies 19 meV per atom above another structure of this formula, one from the Materials Project in space group Pnma."]}, "run_times": {"this_property": ["HSE06 single point with band energies (28 atoms, 12 k-points, bands at 1 k-point): 47 s on 32 vCPUs (Intel Xeon).", "r²SCAN single point (28 atoms, 12 k-points): 10 s on 4 vCPUs (AMD EPYC).", "r²SCAN single point (28 atoms, 60 k-points): 21 s on 16 vCPUs (Intel Xeon).", "r²SCAN single point with band energies, 2 runs (28 atoms, 45 k-points): 24 s (bands at 9 k-points) and 59 s (bands at 62 k-points) on 16 vCPUs (Intel Xeon).", "r²SCAN+SOC single point with band energies (28 atoms, 24 k-points, with a search for the band edges over many further k-points): 67 s on 16 vCPUs (Intel Xeon).", "Together these used 71 vCPU-minutes.", "Of these, the runs added for a study of the band edges with spin–orbit coupling (methods run: r²SCAN, r²SCAN+SOC) used 46 vCPU-minutes.", "A calculation may also rest on runs that weren't added for it."]}}